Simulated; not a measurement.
{"material": "amorphous Sc₀.₈Hf₀.₂O₀.₉₇N₀.₄₂ on 4H-SiC", "family": "amorphous insulators on GaN and silicon carbide", "design": {"channel": "4H-SiC", "host": "Sc", "guest": "Hf", "share": 0.2, "nitrogen": 0.3}, "what": "one periodic stack of amorphous Sc₀.₈Hf₀.₂O₀.₉₇N₀.₄₂ and 4H-SiC(0001), with two interfaces", "formula": "Hf9Sc36C120H24N22O51Si120", "method": "Quenched from the melt with the learned potential PET-MAD, and partly relaxed in r²SCAN with the channel's inner planes held. The barriers use this stack's line-up, HSE06 edges for the channel, and dielectric-dependent PBE0 edges for the vibrating glass. The channel is two mirrored halves, whose backs are capped with hydrogen and face each other across a gap.", "check_against_measurements": {"summary": "Barriers for holes were compared with 18 photoemission values from three groups, mostly of simple oxides on GaN. A change of insulator within one group's values was 0.63 eV off, against 1.03 eV for predicting no change, but among the metal oxides alone it was hardly better than predicting no change. Barriers for electrons failed the same check (1.6 eV off, no better than no change), and oxynitrides, the interface's own dipole and the other properties are unchecked.", "properties": {"barrier for holes": {"bar": "missed, with an error in a change of 0.63 eV, where 0.5 was allowed and predicting no change gives 1.03", "least_change_taken_as_resolved": "0.65 eV"}}, "failed": {"barrier for electrons": "an error in a change of 1.63 eV, against a bar of 0.50 and 1.60 for predicting no change"}}, "known_limit": "Against 12 measured cases on GaN and SiC, ten of this method's conduction edges were within about 0.8 eV, as often high as low. MgO's was about 3 eV too low, and that of an oxide of Al and Ti 1.5 eV too high. So a change in the barrier for electrons between insulators was no better than predicting none.", "caveats": ["By our own rule, a cell is partly crystallised if its cations' strongest Bragg peak is over half a perfect crystal's. Glassy ones have 0.15 to 0.4 of it, and some lie between.", "The hybrid's gaps of these glasses can miss those of real films by about 2 eV either way. Silica's is 9.9 eV against a measured 8.9 (Afanas'ev and Stesmans, 2000), and MgO's barriers on GaN are 2.3 eV for holes and 0.1 for electrons, against a measured 1.2 and 2.8 (Supardan and colleagues, 2019)."], "quench_ps": 13.8, "partly_crystallised": false, "strongest_bragg_peak_of_the_cations": 0.342, "barriers_ev": {"electrons": -0.482, "holes": 1.418}, "r2scan_gap_at_one_k_point_ev": 1.985, "largest_force_left_ev_angstrom": 0.106, "structure_from_learned_potential": {"lattice_angstrom": [[9.228, 5.328, 0.0], [-9.228, 5.328, 0.0], [0.0, 0.0, 46.562]], "sites_fractional": [["Si", 0.995, 0.4963, 0.5897], ["Si", 0.1633, 0.8335, 0.5879], ["Si", 0.9967, 0.9973, 0.5889], ["Si", 0.1642, 0.3306, 0.5889], ["Si", 0.3304, 0.664, 0.5899], ["Si", 0.3289, 0.1615, 0.5905], ["Si", 0.4967, 0.4968, 0.5892], ["Si", 0.6626, 0.8284, 0.5885], ["Si", 0.5, 0.9968, 0.589], ["Si", 0.6626, 0.3287, 0.5885], ["Si", 0.8316, 0.6643, 0.5886], ["Si", 0.8313, 0.1633, 0.5873], ["C", 0.1636, 0.6649, 0.5759], ["C", 0.3331, 0.9983, 0.5757], ["C", 0.1647, 0.1645, 0.5756], ["C", 0.3304, 0.4976, 0.5756], ["C", 0.4972, 0.8301, 0.5753], ["C", 0.4959, 0.3293, 0.5757], ["C", 0.6639, 0.6636, 0.5752], ["C", 0.8296, 0.9958, 0.5752], ["C", 0.6649, 0.164, 0.5749], ["C", 0.8297, 0.496, 0.5753], ["C", 0.9973, 0.8317, 0.5747], ["C", 0.9983, 0.3311, 0.5752], ["Si", 0.1661, 0.6663, 0.535], ["Si", 0.3335, 0.9999, 0.5348], ["Si", 0.1667, 0.1666, 0.5349], ["Si", 0.3328, 0.4995, 0.5349], ["Si", 0.4992, 0.8326, 0.5347], ["Si", 0.499, 0.3326, 0.535], ["Si", 0.666, 0.666, 0.5347], ["Si", 0.8326, 0.999, 0.5345], ["Si", 0.6662, 0.1664, 0.5344], ["Si", 0.8326, 0.4993, 0.5348], ["Si", 0.9995, 0.833, 0.5345], ["Si", 1.0, 0.3333, 0.5346], ["C", 0.1667, 0.5, 0.5211], ["C", 0.3333, 0.8333, 0.5211], ["C", 0.1667, 1.0, 0.5211], ["C", 0.3333, 0.3333, 0.5211], ["C", 0.5, 0.6667, 0.5211], ["C", 0.5, 0.1667, 0.5211], ["C", 0.6667, 0.5, 0.5211], ["C", 0.8333, 0.8333, 0.5211], ["C", 0.6667, 1.0, 0.5211], ["C", 0.8333, 0.3333, 0.5211], ["C", 0.0, 0.6667, 0.5211], ["C", 0.0, 0.1667, 0.5211], ["Si", 0.1667, 0.5, 0.4804], ["Si", 0.3333, 0.8333, 0.4804], ["Si", 0.1667, 1.0, 0.4804], ["Si", 0.3333, 0.3333, 0.4804], ["Si", 0.5, 0.6667, 0.4804], ["Si", 0.5, 0.1667, 0.4804], ["Si", 0.6667, 0.5, 0.4804], ["Si", 0.8333, 0.8333, 0.4804], ["Si", 0.6667, 1.0, 0.4804], ["Si", 0.8333, 0.3333, 0.4804], ["Si", 0.0, 0.6667, 0.4804], ["Si", 0.0, 0.1667, 0.4804], ["C", 0.1667, 0.6667, 0.4669], ["C", 0.3333, 0.0, 0.4669], ["C", 0.1667, 0.1667, 0.4669], ["C", 0.3333, 0.5, 0.4669], ["C", 0.5, 0.8333, 0.4669], ["C", 0.5, 0.3333, 0.4669], ["C", 0.6667, 0.6667, 0.4669], ["C", 0.8333, 0.0, 0.4669], ["C", 0.6667, 0.1667, 0.4669], ["C", 0.8333, 0.5, 0.4669], ["C", 0.0, 0.8333, 0.4669], ["C", 0.0, 0.3333, 0.4669], ["Si", 0.1667, 0.6667, 0.4263], ["Si", 0.3333, 0.0, 0.4263], ["Si", 0.1667, 0.1667, 0.4263], ["Si", 0.3333, 0.5, 0.4263], ["Si", 0.5, 0.8333, 0.4263], ["Si", 0.5, 0.3333, 0.4263], ["Si", 0.6667, 0.6667, 0.4263], ["Si", 0.8333, 0.0, 0.4263], ["Si", 0.6667, 0.1667, 0.4263], ["Si", 0.8333, 0.5, 0.4263], ["Si", 0.0, 0.8333, 0.4263], ["Si", 0.0, 0.3333, 0.4263], ["C", 1.0, 0.5, 0.4129], ["C", 0.1667, 0.8333, 0.4129], ["C", 0.0, 0.0, 0.4129], ["C", 0.1667, 0.3333, 0.4129], ["C", 0.3333, 0.6667, 0.4129], ["C", 0.3333, 0.1667, 0.4129], ["C", 0.5, 0.5, 0.4129], ["C", 0.6667, 0.8333, 0.4129], ["C", 0.5, 1.0, 0.4129], ["C", 0.6667, 0.3333, 0.4129], ["C", 0.8333, 0.6667, 0.4129], ["C", 0.8333, 0.1667, 0.4129], ["Si", 1.0, 0.5, 0.3723], ["Si", 0.1667, 0.8333, 0.3723], ["Si", 0.0, 0.0, 0.3723], ["Si", 0.1667, 0.3333, 0.3723], ["Si", 0.3333, 0.6667, 0.3723], ["Si", 0.3333, 0.1667, 0.3723], ["Si", 0.5, 0.5, 0.3723], ["Si", 0.6667, 0.8333, 0.3723], ["Si", 0.5, 1.0, 0.3723], ["Si", 0.6667, 0.3333, 0.3723], ["Si", 0.8333, 0.6667, 0.3723], ["Si", 0.8333, 0.1667, 0.3723], ["C", 0.1667, 0.6667, 0.3587], ["C", 0.3333, 0.0, 0.3587], ["C", 0.1667, 0.1667, 0.3587], ["C", 0.3333, 0.5, 0.3587], ["C", 0.5, 0.8333, 0.3587], ["C", 0.5, 0.3333, 0.3587], ["C", 0.6667, 0.6667, 0.3587], ["C", 0.8333, 0.0, 0.3587], ["C", 0.6667, 0.1667, 0.3587], ["C", 0.8333, 0.5, 0.3587], ["C", 0.0, 0.8333, 0.3587], ["C", 0.0, 0.3333, 0.3587], ["H", 0.1667, 0.6667, 0.3357], ["H", 0.3333, 0.0, 0.3357], ["H", 0.1667, 0.1667, 0.3357], ["H", 0.3333, 0.5, 0.3357], ["H", 0.5, 0.8333, 0.3357], ["H", 0.5, 0.3333, 0.3357], ["H", 0.6667, 0.6667, 0.3357], ["H", 0.8333, 0.0, 0.3357], ["H", 0.6667, 0.1667, 0.3357], ["H", 0.8333, 0.5, 0.3357], ["H", 0.0, 0.8333, 0.3357], ["H", 0.0, 0.3333, 0.3357], ["Si", 0.0026, 0.5024, 0.9994], ["Si", 0.1724, 0.8394, 0.9979], ["Si", 0.0069, 0.0055, 0.001], ["Si", 0.171, 0.3391, 0.001], ["Si", 0.3353, 0.6711, 1.0], ["Si", 0.3372, 0.1722, 0.9978], ["Si", 0.502, 0.5041, 0.9974], ["Si", 0.6667, 0.8339, 0.0002], ["Si", 0.5026, 0.0039, 0.001], ["Si", 0.6711, 0.338, 0.9999], ["Si", 0.8342, 0.6717, 0.9998], ["Si", 0.8374, 0.1739, 0.0011], ["C", 0.169, 0.6705, 0.0129], ["C", 0.3364, 0.0055, 0.013], ["C", 0.1717, 0.1708, 0.0138], ["C", 0.3388, 0.5062, 0.0135], ["C", 0.502, 0.8368, 0.0137], ["C", 0.5029, 0.3381, 0.0121], ["C", 0.667, 0.6681, 0.0131], ["C", 0.8359, 0.0032, 0.013], ["C", 0.6691, 0.1708, 0.0137], ["C", 0.8359, 0.5046, 0.0132], ["C", 0.003, 0.8363, 0.013], ["C", 0.0026, 0.3376, 0.0141], ["Si", 0.167, 0.6673, 0.0536], ["Si", 0.3334, 0.001, 0.0536], ["Si", 0.168, 0.1672, 0.0541], ["Si", 0.3348, 0.5014, 0.0539], ["Si", 0.4999, 0.8335, 0.0542], ["Si", 0.5001, 0.3343, 0.0533], ["Si", 0.6663, 0.6663, 0.0538], ["Si", 0.8338, 0.0004, 0.054], ["Si", 0.6669, 0.1675, 0.0543], ["Si", 0.8337, 0.5009, 0.0538], ["Si", 0.0007, 0.8336, 0.0537], ["Si", 0.0005, 0.3343, 0.0543], ["C", 0.1667, 0.5, 0.0675], ["C", 0.3333, 0.8333, 0.0675], ["C", 0.1667, 1.0, 0.0675], ["C", 0.3333, 0.3333, 0.0675], ["C", 0.5, 0.6667, 0.0675], ["C", 0.5, 0.1667, 0.0675], ["C", 0.6667, 0.5, 0.0675], ["C", 0.8333, 0.8333, 0.0675], ["C", 0.6667, 1.0, 0.0675], ["C", 0.8333, 0.3333, 0.0675], ["C", 0.0, 0.6667, 0.0675], ["C", 0.0, 0.1667, 0.0675], ["Si", 0.1667, 0.5, 0.1082], ["Si", 0.3333, 0.8333, 0.1082], ["Si", 0.1667, 1.0, 0.1082], ["Si", 0.3333, 0.3333, 0.1082], ["Si", 0.5, 0.6667, 0.1082], ["Si", 0.5, 0.1667, 0.1082], ["Si", 0.6667, 0.5, 0.1082], ["Si", 0.8333, 0.8333, 0.1082], ["Si", 0.6667, 1.0, 0.1082], ["Si", 0.8333, 0.3333, 0.1082], ["Si", 0.0, 0.6667, 0.1082], ["Si", 0.0, 0.1667, 0.1082], ["C", 0.1667, 0.6667, 0.1217], ["C", 0.3333, 0.0, 0.1217], ["C", 0.1667, 0.1667, 0.1217], ["C", 0.3333, 0.5, 0.1217], ["C", 0.5, 0.8333, 0.1217], ["C", 0.5, 0.3333, 0.1217], ["C", 0.6667, 0.6667, 0.1217], ["C", 0.8333, 0.0, 0.1217], ["C", 0.6667, 0.1667, 0.1217], ["C", 0.8333, 0.5, 0.1217], ["C", 0.0, 0.8333, 0.1217], ["C", 0.0, 0.3333, 0.1217], ["Si", 0.1667, 0.6667, 0.1622], ["Si", 0.3333, 0.0, 0.1622], ["Si", 0.1667, 0.1667, 0.1622], ["Si", 0.3333, 0.5, 0.1622], ["Si", 0.5, 0.8333, 0.1622], ["Si", 0.5, 0.3333, 0.1622], ["Si", 0.6667, 0.6667, 0.1622], ["Si", 0.8333, 0.0, 0.1622], ["Si", 0.6667, 0.1667, 0.1622], ["Si", 0.8333, 0.5, 0.1622], ["Si", 0.0, 0.8333, 0.1622], ["Si", 0.0, 0.3333, 0.1622], ["C", 1.0, 0.5, 0.1756], ["C", 0.1667, 0.8333, 0.1756], ["C", 0.0, 0.0, 0.1756], ["C", 0.1667, 0.3333, 0.1756], ["C", 0.3333, 0.6667, 0.1756], ["C", 0.3333, 0.1667, 0.1756], ["C", 0.5, 0.5, 0.1756], ["C", 0.6667, 0.8333, 0.1756], ["C", 0.5, 1.0, 0.1756], ["C", 0.6667, 0.3333, 0.1756], ["C", 0.8333, 0.6667, 0.1756], ["C", 0.8333, 0.1667, 0.1756], ["Si", 1.0, 0.5, 0.2163], ["Si", 0.1667, 0.8333, 0.2163], ["Si", 0.0, 0.0, 0.2163], ["Si", 0.1667, 0.3333, 0.2163], ["Si", 0.3333, 0.6667, 0.2163], ["Si", 0.3333, 0.1667, 0.2163], ["Si", 0.5, 0.5, 0.2163], ["Si", 0.6667, 0.8333, 0.2163], ["Si", 0.5, 1.0, 0.2163], ["Si", 0.6667, 0.3333, 0.2163], ["Si", 0.8333, 0.6667, 0.2163], ["Si", 0.8333, 0.1667, 0.2163], ["C", 0.1667, 0.6667, 0.2298], ["C", 0.3333, 0.0, 0.2298], ["C", 0.1667, 0.1667, 0.2298], ["C", 0.3333, 0.5, 0.2298], ["C", 0.5, 0.8333, 0.2298], ["C", 0.5, 0.3333, 0.2298], ["C", 0.6667, 0.6667, 0.2298], ["C", 0.8333, 0.0, 0.2298], ["C", 0.6667, 0.1667, 0.2298], ["C", 0.8333, 0.5, 0.2298], ["C", 0.0, 0.8333, 0.2298], ["C", 0.0, 0.3333, 0.2298], ["H", 0.1667, 0.6667, 0.2528], ["H", 0.3333, 0.0, 0.2528], ["H", 0.1667, 0.1667, 0.2528], ["H", 0.3333, 0.5, 0.2528], ["H", 0.5, 0.8333, 0.2528], ["H", 0.5, 0.3333, 0.2528], ["H", 0.6667, 0.6667, 0.2528], ["H", 0.8333, 0.0, 0.2528], ["H", 0.6667, 0.1667, 0.2528], ["H", 0.8333, 0.5, 0.2528], ["H", 0.0, 0.8333, 0.2528], ["H", 0.0, 0.3333, 0.2528], ["O", 0.0155, 0.6701, 0.9032], ["O", 0.3708, 0.3397, 0.7337], ["O", 0.6639, 0.6359, 0.6761], ["Sc", 0.3346, 0.1636, 0.7068], ["Hf", 0.6799, 0.6805, 0.9319], ["Sc", 0.2709, 0.5794, 0.8233], ["N", 0.1637, 0.3731, 0.8088], ["N", 0.8742, 0.1679, 0.7962], ["Sc", 0.7844, 0.0291, 0.7612], ["O", 0.177, 0.157, 0.6811], ["N", 0.6338, 0.9835, 0.8586], ["O", 0.961, 0.6514, 0.85], ["Hf", 0.5061, 0.9533, 0.7044], ["Hf", 0.3484, 0.0188, 0.81], ["N", 0.6862, 0.656, 0.7348], ["N", 0.5073, 0.5108, 0.9594], ["N", 0.4875, 0.3181, 0.6761], ["Sc", 0.4404, 0.7416, 0.8762], ["Sc", 0.3526, 0.009, 0.9401], ["N", 0.3427, 0.1774, 0.9602], ["O", 0.8635, 0.4066, 0.811], ["O", 0.6809, 0.3243, 0.854], ["O", 0.3838, 0.8521, 0.7954], ["N", 0.6653, 0.8305, 0.9632], ["Sc", 0.1937, 0.5103, 0.706], ["O", 0.0124, 0.8409, 0.6859], ["O", 0.3816, 0.8758, 0.902], ["Hf", 0.3292, 0.5071, 0.9386], ["Hf", 0.4874, 0.6628, 0.6505], ["Sc", 0.0003, 0.1303, 0.7008], ["O", 0.6521, 0.825, 0.6243], ["O", 0.9963, 0.9938, 0.6236], ["O", 0.1731, 0.4543, 0.749], ["Sc", 0.835, 0.0028, 0.9475], ["N", 0.1804, 0.3502, 0.9652], ["O", 0.7137, 0.0443, 0.9179], ["Sc", 0.6979, 0.0021, 0.6511], ["Sc", 0.1589, 0.672, 0.6434], ["Sc", 0.8263, 0.497, 0.8821], ["N", 0.9943, 0.491, 0.6266], ["O", 0.6772, 0.335, 0.9643], ["O", 0.0132, 0.0187, 0.9653], ["Sc", 0.7979, 0.0081, 0.8829], ["Sc", 0.8168, 0.803, 0.7], ["Hf", 0.9962, 0.3859, 0.7817], ["N", 0.216, 0.343, 0.9081], ["N", 0.2163, 0.598, 0.8654], ["N", 0.3212, 0.15, 0.6276], ["O", 0.8323, 0.6771, 0.9639], ["Sc", 0.2825, 0.3564, 0.7726], ["N", 0.3466, 0.9932, 0.6849], ["O", 0.8338, 0.1603, 0.623], ["O", 0.2393, 0.0058, 0.7378], ["Sc", 0.6297, 0.3493, 0.812], ["Sc", 0.155, 0.7516, 0.8723], ["O", 0.0092, 0.3197, 0.6916], ["O", 0.1302, 0.6326, 0.686], ["Sc", 0.0418, 0.1682, 0.8166], ["O", 0.3629, 0.5113, 0.6842], ["N", 0.6552, 0.1358, 0.6779], ["O", 0.1268, 0.6059, 0.7938], ["O", 0.4121, 0.5855, 0.7799], ["Sc", 0.0859, 0.3809, 0.8832], ["Sc", 0.7458, 0.2401, 0.9323], ["O", 0.6924, 0.8624, 0.7879], ["Sc", 0.1245, 0.9756, 0.6501], ["Sc", 0.7817, 0.211, 0.8344], ["Sc", 0.3237, 0.3194, 0.6498], ["Sc", 0.9879, 0.3252, 0.6453], ["O", 0.8353, 0.1774, 0.9657], ["O", 0.8467, 0.9877, 0.6786], ["O", 0.1581, 0.3264, 0.625], ["O", 0.004, 0.7404, 0.7435], ["O", 0.3153, 0.9675, 0.8512], ["Sc", 0.1597, 0.8122, 0.7088], ["Sc", 0.006, 0.6709, 0.945], ["Sc", 0.5076, 0.0716, 0.8771], ["O", 0.5501, 0.8331, 0.6786], ["O", 0.8905, 0.3604, 0.8997], ["O", 0.3268, 0.7659, 0.7264], ["Sc", 0.1711, 0.1924, 0.9423], ["N", 0.1777, 0.8445, 0.9614], ["N", 0.6576, 0.0699, 0.7355], ["O", 0.346, 0.6789, 0.9639], ["O", 0.5779, 0.1163, 0.8137], ["O", 0.9275, 0.9872, 0.7357], ["O", 0.157, 0.838, 0.6237], ["O", 0.5037, 0.001, 0.9653], ["O", 0.9491, 0.1828, 0.858], ["Sc", 0.8094, 0.5509, 0.7479], ["O", 0.651, 0.3203, 0.6243], ["O", 0.8317, 0.8793, 0.9119], ["N", 0.3321, 0.6652, 0.6268], ["O", 0.8268, 0.6567, 0.6233], ["O", 0.6966, 0.5197, 0.9113], ["Hf", 0.5406, 0.4841, 0.7086], ["O", 0.1226, 0.8873, 0.799], ["Sc", 0.5077, 0.8461, 0.9384], ["Sc", 0.6279, 0.6599, 0.7766], ["Hf", 0.4963, 0.1487, 0.6531], ["Sc", 0.7573, 0.2661, 0.7149], ["O", 0.4785, 0.7051, 0.8356], ["Sc", 0.9572, 0.6405, 0.8089], ["Sc", 0.6744, 0.5013, 0.6455], ["O", 0.6682, 0.3956, 0.7207], ["O", 0.8918, 0.406, 0.7472], ["O", 0.9955, 0.5026, 0.9646], ["O", 0.1265, 0.1387, 0.7792], ["O", 0.4123, 0.2313, 0.8031], ["N", 0.5028, 0.6828, 0.9127], ["Hf", 0.0707, 0.9446, 0.7609], ["Sc", 0.5713, 0.899, 0.8164], ["N", 0.7422, 0.5591, 0.7909], ["Sc", 0.5325, 0.3414, 0.9374], ["Sc", 0.3034, 0.6867, 0.7653], ["N", 0.4962, 0.4981, 0.6265], ["O", 0.5193, 0.008, 0.6243], ["N", 0.5367, 0.1816, 0.9139]]}, "structure_after_r2scan": {"lattice_angstrom": [[9.228, 5.328, 0.0], [-9.228, 5.328, 0.0], [0.0, 0.0, 46.562]], "sites_fractional": [["Si", 0.9942, 0.4953, 0.5896], ["Si", 0.163, 0.8328, 0.5877], ["Si", 0.9963, 0.9964, 0.5885], ["Si", 0.1636, 0.3292, 0.5888], ["Si", 0.3303, 0.6632, 0.5897], ["Si", 0.3285, 0.1603, 0.5903], ["Si", 0.4965, 0.4958, 0.5891], ["Si", 0.6622, 0.8272, 0.5881], ["Si", 0.5001, 0.9959, 0.5887], ["Si", 0.6622, 0.3277, 0.5883], ["Si", 0.8312, 0.6634, 0.5885], ["Si", 0.8308, 0.1622, 0.5871], ["C", 0.1631, 0.6642, 0.576], ["C", 0.3329, 0.9972, 0.5756], ["C", 0.1643, 0.1637, 0.5755], ["C", 0.3298, 0.4965, 0.5756], ["C", 0.497, 0.8293, 0.5752], ["C", 0.4956, 0.3284, 0.5757], ["C", 0.6638, 0.6628, 0.5751], ["C", 0.8292, 0.995, 0.5751], ["C", 0.6648, 0.1635, 0.5749], ["C", 0.8293, 0.4953, 0.5752], ["C", 0.9969, 0.8309, 0.5747], ["C", 0.998, 0.3302, 0.5753], ["Si", 0.166, 0.6661, 0.5349], ["Si", 0.3335, 0.9998, 0.5348], ["Si", 0.1667, 0.1664, 0.5349], ["Si", 0.3328, 0.4993, 0.5349], ["Si", 0.4991, 0.8324, 0.5346], ["Si", 0.4988, 0.3324, 0.5349], ["Si", 0.6659, 0.6658, 0.5346], ["Si", 0.8325, 0.9987, 0.5344], ["Si", 0.6662, 0.1663, 0.5344], ["Si", 0.8326, 0.499, 0.5347], ["Si", 0.9993, 0.8328, 0.5344], ["Si", 0.9999, 0.3331, 0.5345], ["C", 0.1667, 0.5, 0.5211], ["C", 0.3333, 0.8333, 0.5211], ["C", 0.1667, 1.0, 0.5211], ["C", 0.3333, 0.3333, 0.5211], ["C", 0.5, 0.6667, 0.5211], ["C", 0.5, 0.1667, 0.5211], ["C", 0.6667, 0.5, 0.5211], ["C", 0.8333, 0.8333, 0.5211], ["C", 0.6667, 1.0, 0.5211], ["C", 0.8333, 0.3333, 0.5211], ["C", 0.0, 0.6667, 0.5211], ["C", 0.0, 0.1667, 0.5211], ["Si", 0.1667, 0.5, 0.4804], ["Si", 0.3333, 0.8333, 0.4804], ["Si", 0.1667, 1.0, 0.4804], ["Si", 0.3333, 0.3333, 0.4804], ["Si", 0.5, 0.6667, 0.4804], ["Si", 0.5, 0.1667, 0.4804], ["Si", 0.6667, 0.5, 0.4804], ["Si", 0.8333, 0.8333, 0.4804], ["Si", 0.6667, 1.0, 0.4804], ["Si", 0.8333, 0.3333, 0.4804], ["Si", 0.0, 0.6667, 0.4804], ["Si", 0.0, 0.1667, 0.4804], ["C", 0.1667, 0.6667, 0.4669], ["C", 0.3333, 0.0, 0.4669], ["C", 0.1667, 0.1667, 0.4669], ["C", 0.3333, 0.5, 0.4669], ["C", 0.5, 0.8333, 0.4669], ["C", 0.5, 0.3333, 0.4669], ["C", 0.6667, 0.6667, 0.4669], ["C", 0.8333, 0.0, 0.4669], ["C", 0.6667, 0.1667, 0.4669], ["C", 0.8333, 0.5, 0.4669], ["C", 0.0, 0.8333, 0.4669], ["C", 0.0, 0.3333, 0.4669], ["Si", 0.1667, 0.6667, 0.4263], ["Si", 0.3333, 0.0, 0.4263], ["Si", 0.1667, 0.1667, 0.4263], ["Si", 0.3333, 0.5, 0.4263], ["Si", 0.5, 0.8333, 0.4263], ["Si", 0.5, 0.3333, 0.4263], ["Si", 0.6667, 0.6667, 0.4263], ["Si", 0.8333, 0.0, 0.4263], ["Si", 0.6667, 0.1667, 0.4263], ["Si", 0.8333, 0.5, 0.4263], ["Si", 0.0, 0.8333, 0.4263], ["Si", 0.0, 0.3333, 0.4263], ["C", 1.0, 0.5, 0.4129], ["C", 0.1667, 0.8333, 0.4129], ["C", 0.0, 0.0, 0.4129], ["C", 0.1667, 0.3333, 0.4129], ["C", 0.3333, 0.6667, 0.4129], ["C", 0.3333, 0.1667, 0.4129], ["C", 0.5, 0.5, 0.4129], ["C", 0.6667, 0.8333, 0.4129], ["C", 0.5, 1.0, 0.4129], ["C", 0.6667, 0.3333, 0.4129], ["C", 0.8333, 0.6667, 0.4129], ["C", 0.8333, 0.1667, 0.4129], ["Si", 1.0, 0.5, 0.3723], ["Si", 0.1667, 0.8333, 0.3723], ["Si", 0.0, 0.0, 0.3723], ["Si", 0.1667, 0.3333, 0.3723], ["Si", 0.3333, 0.6667, 0.3723], ["Si", 0.3333, 0.1667, 0.3723], ["Si", 0.5, 0.5, 0.3723], ["Si", 0.6667, 0.8333, 0.3723], ["Si", 0.5, 1.0, 0.3723], ["Si", 0.6667, 0.3333, 0.3723], ["Si", 0.8333, 0.6667, 0.3723], ["Si", 0.8333, 0.1667, 0.3723], ["C", 0.1667, 0.6667, 0.3587], ["C", 0.3333, 0.0, 0.3587], ["C", 0.1667, 0.1667, 0.3587], ["C", 0.3333, 0.5, 0.3587], ["C", 0.5, 0.8333, 0.3587], ["C", 0.5, 0.3333, 0.3587], ["C", 0.6667, 0.6667, 0.3587], ["C", 0.8333, 0.0, 0.3587], ["C", 0.6667, 0.1667, 0.3587], ["C", 0.8333, 0.5, 0.3587], ["C", 0.0, 0.8333, 0.3587], ["C", 0.0, 0.3333, 0.3587], ["H", 0.1667, 0.6667, 0.3357], ["H", 0.3333, 0.0, 0.3357], ["H", 0.1667, 0.1667, 0.3357], ["H", 0.3333, 0.5, 0.3357], ["H", 0.5, 0.8333, 0.3357], ["H", 0.5, 0.3333, 0.3357], ["H", 0.6667, 0.6667, 0.3357], ["H", 0.8333, 0.0, 0.3357], ["H", 0.6667, 0.1667, 0.3357], ["H", 0.8333, 0.5, 0.3357], ["H", 0.0, 0.8333, 0.3357], ["H", 0.0, 0.3333, 0.3357], ["Si", 0.0018, 0.5015, 0.9996], ["Si", 0.1713, 0.8381, 0.9979], ["Si", 0.006, 0.0046, 0.001], ["Si", 0.1699, 0.3379, 0.0011], ["Si", 0.3342, 0.6698, 0.0001], ["Si", 0.337, 0.171, 0.998], ["Si", 0.5019, 0.5029, 0.9976], ["Si", 0.6661, 0.8326, 0.0001], ["Si", 0.5025, 0.0029, 0.001], ["Si", 0.6711, 0.3367, 0.0001], ["Si", 0.8336, 0.6705, 1.0], ["Si", 0.8368, 0.1729, 0.0012], ["C", 0.1684, 0.6695, 0.0129], ["C", 0.3361, 0.0042, 0.0129], ["C", 0.1712, 0.1699, 0.0137], ["C", 0.3382, 0.5053, 0.0134], ["C", 0.5013, 0.8356, 0.0135], ["C", 0.5029, 0.337, 0.0121], ["C", 0.6669, 0.6673, 0.0131], ["C", 0.8353, 0.0024, 0.013], ["C", 0.6687, 0.1696, 0.0137], ["C", 0.8355, 0.5038, 0.0132], ["C", 0.0026, 0.8357, 0.0129], ["C", 0.0021, 0.3368, 0.0141], ["Si", 0.1669, 0.6671, 0.0536], ["Si", 0.3333, 0.0007, 0.0536], ["Si", 0.168, 0.167, 0.0541], ["Si", 0.3347, 0.5012, 0.0539], ["Si", 0.4998, 0.8333, 0.0542], ["Si", 0.5001, 0.334, 0.0534], ["Si", 0.6661, 0.666, 0.0539], ["Si", 0.8336, 0.0001, 0.054], ["Si", 0.6668, 0.1672, 0.0543], ["Si", 0.8336, 0.5007, 0.0539], ["Si", 0.0007, 0.8335, 0.0537], ["Si", 0.0004, 0.3342, 0.0543], ["C", 0.1667, 0.5, 0.0675], ["C", 0.3333, 0.8333, 0.0675], ["C", 0.1667, 1.0, 0.0675], ["C", 0.3333, 0.3333, 0.0675], ["C", 0.5, 0.6667, 0.0675], ["C", 0.5, 0.1667, 0.0675], ["C", 0.6667, 0.5, 0.0675], ["C", 0.8333, 0.8333, 0.0675], ["C", 0.6667, 1.0, 0.0675], ["C", 0.8333, 0.3333, 0.0675], ["C", 0.0, 0.6667, 0.0675], ["C", 0.0, 0.1667, 0.0675], ["Si", 0.1667, 0.5, 0.1082], ["Si", 0.3333, 0.8333, 0.1082], ["Si", 0.1667, 1.0, 0.1082], ["Si", 0.3333, 0.3333, 0.1082], ["Si", 0.5, 0.6667, 0.1082], ["Si", 0.5, 0.1667, 0.1082], ["Si", 0.6667, 0.5, 0.1082], ["Si", 0.8333, 0.8333, 0.1082], ["Si", 0.6667, 1.0, 0.1082], ["Si", 0.8333, 0.3333, 0.1082], ["Si", 0.0, 0.6667, 0.1082], ["Si", 0.0, 0.1667, 0.1082], ["C", 0.1667, 0.6667, 0.1217], ["C", 0.3333, 0.0, 0.1217], ["C", 0.1667, 0.1667, 0.1217], ["C", 0.3333, 0.5, 0.1217], ["C", 0.5, 0.8333, 0.1217], ["C", 0.5, 0.3333, 0.1217], ["C", 0.6667, 0.6667, 0.1217], ["C", 0.8333, 0.0, 0.1217], ["C", 0.6667, 0.1667, 0.1217], ["C", 0.8333, 0.5, 0.1217], ["C", 0.0, 0.8333, 0.1217], ["C", 0.0, 0.3333, 0.1217], ["Si", 0.1667, 0.6667, 0.1622], ["Si", 0.3333, 0.0, 0.1622], ["Si", 0.1667, 0.1667, 0.1622], ["Si", 0.3333, 0.5, 0.1622], ["Si", 0.5, 0.8333, 0.1622], ["Si", 0.5, 0.3333, 0.1622], ["Si", 0.6667, 0.6667, 0.1622], ["Si", 0.8333, 0.0, 0.1622], ["Si", 0.6667, 0.1667, 0.1622], ["Si", 0.8333, 0.5, 0.1622], ["Si", 0.0, 0.8333, 0.1622], ["Si", 0.0, 0.3333, 0.1622], ["C", 1.0, 0.5, 0.1756], ["C", 0.1667, 0.8333, 0.1756], ["C", 0.0, 0.0, 0.1756], ["C", 0.1667, 0.3333, 0.1756], ["C", 0.3333, 0.6667, 0.1756], ["C", 0.3333, 0.1667, 0.1756], ["C", 0.5, 0.5, 0.1756], ["C", 0.6667, 0.8333, 0.1756], ["C", 0.5, 1.0, 0.1756], ["C", 0.6667, 0.3333, 0.1756], ["C", 0.8333, 0.6667, 0.1756], ["C", 0.8333, 0.1667, 0.1756], ["Si", 1.0, 0.5, 0.2163], ["Si", 0.1667, 0.8333, 0.2163], ["Si", 0.0, 0.0, 0.2163], ["Si", 0.1667, 0.3333, 0.2163], ["Si", 0.3333, 0.6667, 0.2163], ["Si", 0.3333, 0.1667, 0.2163], ["Si", 0.5, 0.5, 0.2163], ["Si", 0.6667, 0.8333, 0.2163], ["Si", 0.5, 1.0, 0.2163], ["Si", 0.6667, 0.3333, 0.2163], ["Si", 0.8333, 0.6667, 0.2163], ["Si", 0.8333, 0.1667, 0.2163], ["C", 0.1667, 0.6667, 0.2298], ["C", 0.3333, 0.0, 0.2298], ["C", 0.1667, 0.1667, 0.2298], ["C", 0.3333, 0.5, 0.2298], ["C", 0.5, 0.8333, 0.2298], ["C", 0.5, 0.3333, 0.2298], ["C", 0.6667, 0.6667, 0.2298], ["C", 0.8333, 0.0, 0.2298], ["C", 0.6667, 0.1667, 0.2298], ["C", 0.8333, 0.5, 0.2298], ["C", 0.0, 0.8333, 0.2298], ["C", 0.0, 0.3333, 0.2298], ["H", 0.1667, 0.6667, 0.2528], ["H", 0.3333, 0.0, 0.2528], ["H", 0.1667, 0.1667, 0.2528], ["H", 0.3333, 0.5, 0.2528], ["H", 0.5, 0.8333, 0.2528], ["H", 0.5, 0.3333, 0.2528], ["H", 0.6667, 0.6667, 0.2528], ["H", 0.8333, 0.0, 0.2528], ["H", 0.6667, 0.1667, 0.2528], ["H", 0.8333, 0.5, 0.2528], ["H", 0.0, 0.8333, 0.2528], ["H", 0.0, 0.3333, 0.2528], ["O", 0.0171, 0.6624, 0.9033], ["O", 0.3824, 0.3375, 0.7341], ["O", 0.6654, 0.6346, 0.6761], ["Sc", 0.3335, 0.1596, 0.7066], ["Hf", 0.6801, 0.6779, 0.9322], ["Sc", 0.2762, 0.5773, 0.8233], ["N", 0.1702, 0.3691, 0.8093], ["N", 0.8811, 0.1619, 0.7964], ["Sc", 0.794, 0.0226, 0.7614], ["O", 0.1748, 0.1553, 0.6814], ["N", 0.6361, 0.98, 0.8584], ["O", 0.9598, 0.6478, 0.8503], ["Hf", 0.5154, 0.9552, 0.7044], ["Hf", 0.3524, 0.0101, 0.8098], ["N", 0.6925, 0.6537, 0.735], ["N", 0.5069, 0.5092, 0.9593], ["N", 0.4868, 0.3138, 0.6762], ["Sc", 0.4428, 0.7414, 0.8765], ["Sc", 0.3523, 0.0069, 0.9402], ["N", 0.343, 0.1763, 0.9601], ["O", 0.87, 0.3997, 0.8124], ["O", 0.677, 0.3084, 0.8541], ["O", 0.3851, 0.8389, 0.7961], ["N", 0.6647, 0.8282, 0.963], ["Sc", 0.1961, 0.5057, 0.7058], ["O", 0.0177, 0.8348, 0.6851], ["O", 0.3833, 0.8749, 0.9022], ["Hf", 0.3284, 0.5052, 0.939], ["Hf", 0.4865, 0.6608, 0.6501], ["Sc", 0.9965, 0.1258, 0.7008], ["O", 0.6503, 0.821, 0.624], ["O", 0.9953, 0.9936, 0.6234], ["O", 0.1758, 0.4463, 0.7489], ["Sc", 0.8337, 0.0009, 0.9475], ["N", 0.1806, 0.3476, 0.9651], ["O", 0.7145, 0.0435, 0.9177], ["Sc", 0.6994, 0.998, 0.6503], ["Sc", 0.159, 0.6718, 0.6432], ["Sc", 0.8274, 0.4924, 0.8823], ["N", 0.9945, 0.4896, 0.6266], ["O", 0.6773, 0.3332, 0.9644], ["O", 0.0116, 0.0177, 0.9653], ["Sc", 0.8003, 0.0055, 0.8834], ["Sc", 0.8231, 0.7994, 0.6996], ["Hf", 0.9983, 0.379, 0.7822], ["N", 0.2139, 0.3395, 0.9085], ["N", 0.2173, 0.5956, 0.8652], ["N", 0.321, 0.1481, 0.6277], ["O", 0.8311, 0.6751, 0.964], ["Sc", 0.2859, 0.3525, 0.772], ["N", 0.3499, 0.9906, 0.685], ["O", 0.8343, 0.159, 0.6229], ["O", 0.2464, 0.0033, 0.7383], ["Sc", 0.6312, 0.3363, 0.8121], ["Sc", 0.1563, 0.748, 0.8726], ["O", 0.0023, 0.316, 0.6919], ["O", 0.1361, 0.6294, 0.6857], ["Sc", 0.0505, 0.1645, 0.817], ["O", 0.3603, 0.5054, 0.6835], ["N", 0.6588, 0.1337, 0.6773], ["O", 0.1295, 0.5984, 0.7938], ["O", 0.4157, 0.5791, 0.7799], ["Sc", 0.0862, 0.377, 0.8827], ["Sc", 0.7472, 0.2384, 0.9328], ["O", 0.6962, 0.8546, 0.7877], ["Sc", 0.1229, 0.9743, 0.6495], ["Sc", 0.784, 0.2002, 0.8343], ["Sc", 0.3222, 0.3178, 0.6498], ["Sc", 0.986, 0.3227, 0.6452], ["O", 0.8347, 0.1748, 0.9658], ["O", 0.849, 0.9817, 0.6779], ["O", 0.157, 0.3242, 0.6251], ["O", 0.0098, 0.7377, 0.7427], ["O", 0.3198, 0.9661, 0.8509], ["Sc", 0.1672, 0.8107, 0.7084], ["Sc", 0.0039, 0.6687, 0.945], ["Sc", 0.5129, 0.0743, 0.8771], ["O", 0.5506, 0.8313, 0.6784], ["O", 0.8907, 0.3554, 0.8993], ["O", 0.3338, 0.7631, 0.7266], ["Sc", 0.1698, 0.189, 0.9424], ["N", 0.1769, 0.8428, 0.9611], ["N", 0.678, 0.0707, 0.7343], ["O", 0.3443, 0.6764, 0.9639], ["O", 0.5839, 0.1078, 0.8119], ["O", 0.9347, 0.9824, 0.7351], ["O", 0.1569, 0.8368, 0.6235], ["O", 0.5037, 0.9998, 0.9651], ["O", 0.9525, 0.178, 0.858], ["Sc", 0.818, 0.5483, 0.747], ["O", 0.6504, 0.3185, 0.6242], ["O", 0.8331, 0.8768, 0.9121], ["N", 0.332, 0.6642, 0.6268], ["O", 0.8263, 0.6547, 0.6232], ["O", 0.699, 0.5183, 0.9111], ["Hf", 0.5487, 0.4807, 0.7081], ["O", 0.1276, 0.8813, 0.799], ["Sc", 0.5059, 0.8432, 0.9389], ["Sc", 0.6321, 0.6516, 0.7767], ["Hf", 0.4961, 0.1451, 0.6526], ["Sc", 0.7759, 0.2683, 0.7129], ["O", 0.4835, 0.699, 0.8363], ["Sc", 0.9593, 0.6307, 0.8093], ["Sc", 0.6758, 0.4995, 0.6453], ["O", 0.693, 0.4076, 0.7162], ["O", 0.8956, 0.4013, 0.7481], ["O", 0.995, 0.5024, 0.9646], ["O", 0.1287, 0.1343, 0.7786], ["O", 0.4161, 0.2219, 0.8032], ["N", 0.5028, 0.6805, 0.9127], ["Hf", 0.0769, 0.9392, 0.7609], ["Sc", 0.5752, 0.8907, 0.8164], ["N", 0.7475, 0.549, 0.7905], ["Sc", 0.5331, 0.3392, 0.9378], ["Sc", 0.3059, 0.6784, 0.7651], ["N", 0.4963, 0.4962, 0.6265], ["O", 0.5194, 0.0054, 0.6241], ["N", 0.5378, 0.1808, 0.9141]]}, "definitions": "The barrier for holes is the channel's valence edge less the insulator's, and that for electrons is the insulator's conduction edge less the channel's. By our own rule, the glass's valence edge passes over one filled level for every 20 anions, which in oxides usually puts it 0.2 to 0.7 eV under the highest, and with nitrogen can put it further. Its conduction edge passes over up to as many empty levels that are spread over fewer than ten atoms.", "run_times": ["r²SCAN and HSE06 on the channel's crystal (8 atoms): 8 s on 16 vCPUs (Intel Xeon).", "melt, quench and vibrations of the glass with PET-MAD, 6 runs (108 atoms): 2,408 to 2,634 s each on 4 vCPUs (AMD EPYC).", "r²SCAN relaxation of the glass in the DFT code, 6 runs (108 atoms): 141 to 723 s each on 16 vCPUs (AMD EPYC, Intel Xeon).", "levels of the glass in the DFT code, once with HSE06 and twice with dielectric-dependent PBE0, 6 runs (108 atoms): 315 to 1,422 s each on 16 vCPUs (AMD EPYC, Intel Xeon).", "melt and quench of the insulator on the channel with PET-MAD, 10 runs (286 atoms): 1,500 to 2,604 s each on 16 vCPUs (AMD EPYC).", "r²SCAN relaxation of the stack in the DFT code, 10 runs (382 atoms): 247 to 513 s each on 16 vCPUs (AMD EPYC, Intel Xeon)."]}